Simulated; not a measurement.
{"formula": "Zr3GeO8", "space_group": "I-42m", "property": "core-level shift in X-ray photoemission", "of": {"line": "O 1s", "reference": "IrO₂, in space group 136"}, "method": {"name": "r²SCAN without spin–orbit coupling, with a core electron taken out of one atom in a supercell of 96 atoms, and the valence electrons relaxed (ΔSCF). Our own script subtracts the reference crystal's result", "program": "VASP 6.6.1, with our DFT code and pydefect 0.10.1 for a charged supercell's images", "known_error": "In our tests on 16 lines of oxides with a gap, 11 shifts were 0.4 to 1.5 eV above the measured ones, by 1.1 on average, and the others, which were Ti's and those of the narrow-gap Bi₂O₂Se, were up to 0.8 below them."}, "notes": ["The hole leaves the supercell charged. The screening part includes a correction of +0.42 eV for its periodic images, with the electrons' permittivity of 4.5 to 4.9 that our DFT code gives in r²SCAN.", "Counted from the valence band's top, as the known error's measurements of such crystals are too, a shift tells as much of that top as of the atom's charge. Counted from the Fermi level, as most spectra are, the line would lie higher by up to that top's real distance from the conduction band. The top is r²SCAN's, whose error differs between kinds of state, so a small shift between two crystals with unlike tops may be the functional's.", "The sites of O are numbered as the structure lists them, and a value without a site is the mean over its atoms.", "A positive shift is a higher binding energy than the reference's. The initial-state part is from the level's depth in the ground state, and the screening part is positive where the hole is screened less well than in the reference. Satellites, vibrations and surfaces are left out.", "The level's depth is from the crystal's own cell, and the screening part from two runs of the supercell with the same settings, with the hole and without. There the hole's atom is a species of its own, and the others may have softer PAW files.", "The reference was calculated at its measured structure.", "The remaining notes are on the crystal's structure and ground state.", "The gap in r²SCAN is typically 20 to 30% too narrow, by our tests."], "structure": {"cell": {"a": 5.015, "c": 10.493}, "sites": [["Zr", "2a", 0, 0, 0], ["Zr", "4d", 0, 0.5, 0.25], ["Ge", "2b", 0, 0, 0.5], ["O", "8i", 0.1961, 0.1961, 0.1598], ["O", "8i", 0.2132, 0.2132, 0.4113]], "relaxed_in": "r²SCAN", "starting_structure": "a measured one from the Crystallography Open Database"}, "values": {"binding_energy_from_the_valence_band_top_eV": 528.07, "binding_energy_shift_eV": -1.93, "initial_state_part_eV": -3.5, "screening_part_eV": 1.57, "binding_energy_from_the_valence_band_top_by_site_eV": {"O1": 527.78, "O2": 528.37}, "binding_energy_shift_by_site_eV": {"O1": -2.22, "O2": -1.63}, "initial_state_part_by_site_eV": {"O1": -3.74, "O2": -3.26}, "screening_part_by_site_eV": {"O1": 1.52, "O2": 1.62}, "counted_from": "the valence band's top", "reference_counted_from": "the Fermi level"}, "ground_state": {"method": "r²SCAN", "program": "our DFT code", "energy_above_hull_meV_per_atom": 2, "magnetic_order": "none"}, "run_times": {"this_property": ["Our DFT code, r²SCAN DFPT permittivity and Born charges with their ground state (12 atoms, 75 k-points, 75-point k-mesh for the density and further k-points of its own for the field's response): 16 s on 4 vCPUs (AMD EPYC).", "pydefect, image-charge correction: 2 s on 4 vCPUs (AMD EPYC).", "Its runs, timed or not, include those on its reference."]}}